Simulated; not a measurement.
{"material": "Ir(111) on SiO₂(101) (α-cristobalite structure)", "family": "metal films on oxides and halides", "design": {"metal": "Ir(111)", "substrate": "cristobalite-SiO2(101)"}, "interface": "Ir(111) on SiO₂(101) (α-cristobalite structure)", "metal_structure": "fcc", "model": "A clean film on a clean face, at 0 K. It is strained to a common cell with at least six of its atoms to a layer, and never to a smaller one or a multiple of that, even where the two lattices match, so it usually meets the face at many different sites. The work of adhesion is the work to part them, or twice the metal's surface energy if that is less. The contact angle follows from it by the Young–Dupré equation.", "method": "r²SCAN+rVV10 with PAW, in the DFT code. The learned potential PET-MAD searched for the face's reconstruction and the film's placing, and DFT relaxed the lowest that it found, with the ceramic's lower half held and the film's outer layers rigid. There is no dipole correction. The search had left different reconstructions on the slab's top and its underside, and the film was laid on each. The first is the top's, and the second is the underside's, copied to the top. The work is counted from the more stable interface, which is the second, to the lower of the two bare slabs and of the two free films. The structures, the distances and the work before the sides relax are that interface's. The ceramic's surface energy is that of a slab with the lower of those two reconstructions on both sides, by r²SCAN+rVV10, with its own PAW datasets and a smooth cutoff centred on 540 eV. The metal's surface energy is for the film's own strain, by r²SCAN+rVV10, with its own PAW datasets and a smooth cutoff centred on 570 eV. The crystal was strained in the plane as the film is, and its planes' spacing was relaxed. A slab of eight such planes, with one cell in the plane and so no room to reconstruct, was relaxed along its normal, and counted from that crystal. Left free, its planes had moved sideways by under 0.5 Å. With no strain that method gives 2.95 J/m², against 2.91 at 450 eV in the DFT code. Each material's crystal and the ceramic's surface energy were calculated once beforehand, and aren't among this design's timed runs. The crystals are from the DFT code.", "check_against_measurements": {"summary": "The work of adhesion was compared with published wetting, mostly read at second hand (Harding 1970, Ogino 1973, Li 1992, Gladkikh 2015, and others). Nearly all is of liquid drops, whose works were divided by 0.78, the median ratio of the liquids' measured tensions to the calculated surface energies. On 46 pairs, changes were 0.73 J/m² off, against 0.84 for predicting none, but changes of substrate alone were no better than predicting none, and Fe, Co and Ni on silica came out about 1 J/m² too low. So the least change is supported only for a change of metal. A single contact angle, fitted to all pairs, does better, at 0.60. Pairs that reacted in the laboratory were left out, though some are allowed here, such as Ti on MgO. The angle was not scored, and the height and the barrier are unchecked. Three pairs that were found later, on Y₂O₃ and BaTiO₃, were missed by 0.4 to 0.6 J/m², and leave those figures nearly as they are. Only 16 of the listed crystals were compared, so the rest are unchecked, as are films of Sb, Bi and compounds.", "properties": {"work of adhesion": {"bar": "missed, with an error in a change of 0.73 J/m² where at most 0.45 was allowed, and 73% of signs right where 80% were needed", "least_change_taken_as_resolved": "0.8 J/m²"}}, "failed": {"a work of adhesion's change between two substrates": "an error in a change of 0.68 J/m², against a bar of 0.45 and 0.60 for predicting no change"}}, "caution": "Some of these results are doubtful; see the notes after them.", "work_of_adhesion_J_per_m2": null, "work_to_part_J_per_m2": null, "work_to_part_before_sides_relax_J_per_m2": null, "work_to_part_by_PET_MAD_J_per_m2": null, "given_back_as_sides_relax_J_per_m2": null, "contact_angle_degrees": null, "metal_surface_energy_J_per_m2": 3.04, "ceramic_surface_energy_mean_of_both_faces_J_per_m2": 0.78, "first_layer_above_highest_ceramic_atom_angstrom": null, "first_layer_to_nearest_ceramic_atom": null, "in_the_top_angstrom_of_a_cell_of_the_bare_face": "1 O, for the reconstruction under the film", "area_angstrom2": 40.8, "film_principal_strains": [0.0428, 0.0248], "angle_as_laid_between_film_shortest_in_plane_bond_and_face_shortest_repeat_degrees": 29.6, "k_mesh": [5, 3, 1], "electron_barrier_with_HSE06_edges_eV": null, "ceramic_HSE06_gap_on_its_mesh_eV": 7.63, "barrier_range_over_the_middle_atoms_eV": null, "barrier_definition": "The bulk's HSE06 conduction edge, lined up on the electrostatic potential at the slab's middle atoms, less the slab's r²SCAN+rVV10 Fermi level. The range is the span of those atoms' line-ups. That span is between single sites of a thin, relaxed slab, and isn't the mean's error. In 173 test designs the innermost atoms alone moved the mean by at most about 0.25 eV.", "crystals": ["SiO₂ is indexed in P41212, with a = 4.897 Å, c = 6.746 Å, as DFT relaxed it. It started from the Crystallography Open Database's entry 9009686, which PET-MAD relaxed first."], "structure_relaxed_by_PET_MAD": {"cell_angstrom": [[0.0, 4.897, 0.0], [-8.336, 0.0, 0.0], [0.0, 0.0, 35.286]], "elements": ["O", "O", "Si", "O", "Si", "O", "O", "Si", "O", "Si", "O", "O", "O", "O", "Si", "O", "Si", "O", "O", "Si", "O", "Si", "O", "O", "O", "O", "Si", "O", "Si", "O", "O", "Si", "O", "Si", "O", "O", "O", "O", "Si", "O", "Si", "O", "O", "Si", "O", "Si", "O", "O", "Ir", "Ir", "Ir", "Ir", "Ir", "Ir", "Ir", "Ir", "Ir", "Ir", "Ir", "Ir", "Ir", "Ir", "Ir", "Ir", "Ir", "Ir", "Ir", "Ir", "Ir", "Ir", "Ir", "Ir"], "positions_angstrom": [[-5.527, 2.805, 5.5], [-7.74, 1.498, 6.55], [-0.417, 0.959, 7.697], [-0.844, 4.324, 7.425], [-4.929, 3.761, 6.72], [-5.401, 0.38, 6.678], [-5.673, 2.808, 7.857], [-6.161, 1.785, 6.639], [-1.748, 1.863, 7.692], [-2.122, 3.423, 7.845], [-3.333, 3.756, 6.838], [-7.99, 1.087, 9.103], [-2.543, 3.732, 9.364], [-5.753, 1.016, 10.438], [-7.338, 0.741, 10.53], [-7.6, 4.087, 10.88], [-2.906, 3.867, 10.928], [-3.278, 0.513, 11.217], [-4.184, 2.96, 11.312], [-4.594, 1.408, 11.488], [-8.035, 1.65, 11.67], [-0.061, 3.191, 11.965], [-1.648, 3.438, 11.833], [-5.129, 1.149, 12.999], [-7.967, 3.581, 13.475], [-3.094, 0.962, 14.673], [-4.68, 0.746, 14.483], [-5.042, 4.096, 14.777], [-0.177, 3.838, 14.966], [-0.57, 0.489, 15.193], [-1.485, 2.944, 15.296], [-1.842, 1.398, 15.575], [-5.476, 1.636, 15.578], [-5.75, 3.188, 15.904], [-7.333, 3.455, 16.002], [-2.192, 1.261, 17.156], [-5.126, 3.547, 17.353], [-1.51, 1.275, 19.718], [-2.681, 0.95, 18.645], [-3.05, 4.29, 18.818], [-6.971, 4.215, 19.858], [-7.496, 0.371, 18.698], [-7.79, 2.845, 19.858], [-8.259, 1.33, 19.804], [-3.969, 1.852, 19.034], [-4.378, 3.386, 18.755], [-5.405, 3.917, 19.909], [-7.589, 0.368, 21.016], [-0.702, 7.728, 23.304], [0.716, 5.273, 23.238], [-3.449, 7.722, 23.292], [-2.088, 5.282, 23.293], [-6.2, 7.722, 23.309], [-4.812, 5.291, 23.305], [-0.65, 4.476, 25.414], [0.722, 6.888, 25.411], [-3.443, 4.448, 25.441], [-2.062, 6.914, 25.438], [-6.242, 4.469, 25.419], [-4.825, 6.912, 25.444], [-0.668, 6.083, 27.573], [0.721, 3.635, 27.573], [-3.447, 6.083, 27.573], [-2.057, 3.635, 27.573], [-6.225, 6.083, 27.573], [-4.836, 3.635, 27.573], [-0.668, 7.716, 29.786], [0.721, 5.267, 29.786], [-3.447, 7.716, 29.786], [-2.057, 5.267, 29.786], [-6.225, 7.716, 29.786], [-4.836, 5.267, 29.786]]}, "structure_relaxed_by_DFT": {"cell_angstrom": [[0.0, 4.897, 0.0], [-8.336, 0.0, 0.0], [0.0, 0.0, 35.286]], "elements": ["O", "O", "Si", "O", "Si", "O", "O", "Si", "O", "Si", "O", "O", "O", "O", "Si", "O", "Si", "O", "O", "Si", "O", "Si", "O", "O", "O", "O", "Si", "O", "Si", "O", "O", "Si", "O", "Si", "O", "O", "O", "O", "Si", "O", "Si", "O", "O", "Si", "O", "Si", "O", "O", "Ir", "Ir", "Ir", "Ir", "Ir", "Ir", "Ir", "Ir", "Ir", "Ir", "Ir", "Ir", "Ir", "Ir", "Ir", "Ir", "Ir", "Ir", "Ir", "Ir", "Ir", "Ir", "Ir", "Ir"], "positions_angstrom": [[-5.527, 2.805, 5.5], [-7.74, 1.498, 6.55], [-0.417, 0.959, 7.697], [-0.844, 4.324, 7.425], [-4.929, 3.761, 6.72], [-5.401, 0.38, 6.678], [-5.673, 2.808, 7.857], [-6.161, 1.785, 6.639], [-1.748, 1.863, 7.692], [-2.122, 3.423, 7.845], [-3.333, 3.756, 6.838], [-7.99, 1.087, 9.103], [-2.543, 3.732, 9.364], [-5.753, 1.016, 10.438], [-7.338, 0.741, 10.53], [-7.6, 4.087, 10.88], [-2.906, 3.867, 10.928], [-3.278, 0.513, 11.217], [-4.184, 2.96, 11.312], [-4.594, 1.408, 11.488], [-8.035, 1.65, 11.67], [-0.061, 3.191, 11.965], [-1.648, 3.438, 11.833], [-5.144, 1.144, 12.986], [-7.964, 3.58, 13.468], [-3.096, 0.991, 14.626], [-4.684, 0.749, 14.478], [-5.03, 4.095, 14.765], [-0.174, 3.848, 14.965], [-0.578, 0.501, 15.156], [-1.481, 2.953, 15.29], [-1.852, 1.405, 15.56], [-5.487, 1.639, 15.559], [-5.74, 3.194, 15.907], [-7.322, 3.476, 15.99], [-2.227, 1.245, 17.118], [-5.098, 3.539, 17.338], [-1.483, 1.298, 19.654], [-2.676, 0.943, 18.634], [-3.025, 4.275, 18.785], [-6.955, 4.24, 19.838], [-7.462, 0.395, 18.663], [-7.773, 2.871, 19.769], [-8.231, 1.352, 19.772], [-3.97, 1.839, 19.012], [-4.364, 3.382, 18.759], [-5.388, 3.936, 19.886], [-7.584, 0.388, 20.982], [-0.695, 7.727, 23.26], [0.721, 5.272, 23.222], [-3.444, 7.724, 23.256], [-2.08, 5.282, 23.259], [-6.191, 7.722, 23.263], [-4.806, 5.291, 23.262], [-0.652, 4.471, 25.372], [0.725, 6.899, 25.366], [-3.441, 4.452, 25.394], [-2.05, 6.901, 25.39], [-6.231, 4.467, 25.373], [-4.831, 6.9, 25.394], [-0.664, 6.077, 27.519], [0.725, 3.628, 27.519], [-3.443, 6.077, 27.519], [-2.053, 3.628, 27.519], [-6.221, 6.077, 27.519], [-4.832, 3.628, 27.519], [-0.664, 7.709, 29.733], [0.725, 5.26, 29.733], [-3.443, 7.709, 29.733], [-2.053, 5.26, 29.733], [-6.221, 7.709, 29.733], [-4.832, 5.26, 29.733]]}, "notes_on_the_results": {"warnings": ["The face's reconstructions come from short searches, so the film or the bare face may prefer yet another.", "To fit the cell, the film's area is enlarged by over 5%. The metal's surface energy is that strained film's. The comparison with measurements used unstrained ones, so it doesn't test this one."], "why_null": "Values of work_of_adhesion_J_per_m2, work_to_part_J_per_m2, work_to_part_before_sides_relax_J_per_m2, work_to_part_by_PET_MAD_J_per_m2, given_back_as_sides_relax_J_per_m2, contact_angle_degrees, first_layer_above_highest_ceramic_atom_angstrom, first_layer_to_nearest_ceramic_atom, electron_barrier_with_HSE06_edges_eV and barrier_range_over_the_middle_atoms_eV that aren't known to be sound are left out."}, "run_times": ["search of a film's placings with PET-MAD (72 atoms): 66 s on 16 vCPUs (AMD EPYC).", "r²SCAN+rVV10 relaxation of a slab, 5 runs (24 to 72 atoms): 36 to 124 s each on 16 vCPUs (AMD EPYC, Intel Xeon).", "r²SCAN+rVV10 single point of a bare slab, 2 runs (48 atoms): 22 to 31 s each on 16 vCPUs (AMD EPYC, Intel Xeon).", "r²SCAN+rVV10 single point of a bare film in the DFT code, 2 runs (24 atoms): 31 to 39 s each on 16 vCPUs (Intel Xeon).", "r²SCAN+rVV10 single point of a joined cell, 2 runs (72 atoms): 38 to 84 s each on 16 vCPUs (AMD EPYC, Intel Xeon).", "r²SCAN+rVV10 single point of a crystal (12 atoms): 11 s on 16 vCPUs (Intel Xeon).", "HSE06 single point of a crystal (12 atoms): 13 s on 16 vCPUs (AMD EPYC).", "search of a film's placings with PET-MAD (72 atoms): 61 s on 16 vCPUs (AMD EPYC).", "r²SCAN+rVV10 relaxation of a joined cell (72 atoms): 376 s on 16 vCPUs (Intel Xeon).", "r²SCAN+rVV10 relaxation of a bare slab, 2 runs (48 atoms): 109 to 136 s each on 16 vCPUs (Intel Xeon).", "r²SCAN+rVV10 relaxation of a bare film in the DFT code, 2 runs (24 atoms): 72 to 89 s each on 16 vCPUs (Intel Xeon).", "r²SCAN+rVV10 relaxation of a metal's crystal and slab, 4 runs (8 atoms): 28 to 57 s each on 16 vCPUs (AMD EPYC, Intel Xeon)."]}